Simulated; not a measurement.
{"formula": "Li4AlCr3O8", "space_group": "P2/m", "property": "effective masses", "method": {"name": "r²SCAN+U without spin–orbit coupling or phonons, as the bare bands' conductivity masses, averaged over each edge's carriers at 300 K", "program": "The DFT code and BoltzTraP2 26.3.1"}, "notes": ["A carrier's mass is the harmonic mean over directions.", "The distance to the next band is the least at one k-point, among the states within 0.1 eV of the edge.", "The moments are held in their order, which a real crystal may have lost at 300 K. Another order, even of nearly the same energy, can halve or double a heavy mass.", "The calculated cell is nearly 8 copies of a smaller one. That folds the bands, so the next band can be the same one, brought from another wavevector.", "These masses can depend strongly on the U, and with the same U two codes differed by a quarter in one of our tests. Real carriers in such a crystal may hop as small polarons, which are left out.", "The remaining notes are on the crystal's structure and ground state.", "In our tests on oxides, the gap in r²SCAN with a U missed measured ones by 0.5 eV on average, and was about as often too wide as too narrow.", "r²SCAN+U can choose the wrong magnetic order, or give one to a crystal that really has none."], "caution": "Some of these results are doubtful; see the notes after them.", "values": {"electron_mass_mₑ": 6.4, "electron_masses_by_direction_mₑ": {"along b": 4.2, "at 4° from a": 5.4, "at 4° from the normal to the ab plane": 22}, "electron_density_of_states_mass_mₑ": 13, "effective_density_of_conduction_states_at_300_K_per_cm3": 1.1e+21, "distance_to_the_next_conduction_band_of_its_spin_eV": 0.0, "hole_mass_mₑ": 9.1, "hole_masses_by_direction_mₑ": {"at 2° from a": 3.8, "at 2° from the normal to the ab plane": 30, "along b": 32}, "hole_density_of_states_mass_mₑ": 11, "effective_density_of_valence_states_at_300_K_per_cm3": 8.9e+20, "distance_to_the_next_valence_band_of_its_spin_eV": 0.11}, "structure": {"cell": {"a": 4.974, "b": 5.764, "c": 5.053, "beta": 109.14}, "sites": [["Li", "1a", 0, 0, 0], ["Li", "1b", 0, 0.5, 0], ["Li", "2j", 0.5, 0.2469, 0], ["Al", "1g", 0.5, 0, 0.5], ["Cr", "1h", 0.5, 0.5, 0.5], ["Cr", "2k", 0, 0.2475, 0.5], ["O", "2m", 0.2536, 0, 0.7217], ["O", "2n", 0.2396, 0.5, 0.7287], ["O", "4o", 0.2651, 0.241, 0.2778]], "relaxed_in": "r²SCAN+U (U = 1 eV on Cr)", "starting_structure": "a calculated one from the Materials Project"}, "ground_state": {"method": "r²SCAN+U", "program": "dft", "energy_above_hull_meV_per_atom": 2, "magnetic_order": "antiferromagnetic"}, "notes_on_the_results": {"on_the_method": {"known_error": "We have no test on magnets or on bands as narrow as its electrons' and holes', whose masses depend strongly on the functional and the U, and whose real carriers often hop as small polarons."}}, "run_times": {"this_property": ["r²SCAN+U single point with band energies, 6 runs (32 atoms, 144 k-points, spin-polarised): from 21 s (bands at 2 k-points) to 1.9 min (bands at 320 k-points) on 16 vCPUs (Intel Xeon), summing to 7.6 min.", "BoltzTraP2, band interpolation and Boltzmann transport (32 atoms, 26 bands, 418 irreducible k-points): 13 s on 4 vCPUs (AMD EPYC).", "Together these used 2.0 vCPU-hours."]}}